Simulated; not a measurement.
{"fragment": "cyclo[CH(SiI3)CHCHCHCH]", "formula": "SiC5H5I3", "face": "NbSi₂(10-12)", "about": "Part of a network of reactions for the thermal atomic layer deposition of NbSi2 on itself. The slab was cut from the crystal at rev-vdW-DF2's lattice (a = 4.810, c = 6.607 Å), and is 7.6 Å thick, with its lowest 52% of atoms held and Si outermost. In rev-vdW-DF2 it had the lowest surface energy, by only 1 to 3%, of 24 endings of 6 low-index faces that aren't polar, each in its smallest cell, at chemical potentials midway between those of the film's equilibria with its two neighbouring solids. In rev-vdW-DF2's tests of this slab with Cl, CO and an adatom, a finer k-mesh than the energies' moved an energy of adsorption by up to 0.006 eV (0.5%), a wider cell (where the site was the same) by 0.01 eV (1.0%), and more held layers by 0.03 eV (2.5%), where the percentages are of those energies' mean size.", "method": "Plane-wave PAW DFT. rev-vdW-DF2 made the structures and vibrations, from starts that learned potentials proposed, and r²SCAN+rVV10, optB88-vdW and RPBE are single points on those structures. optB88-vdW is close kin to rev-vdW-DF2, so their agreement shows little, and RPBE has no dispersion, so it binds large fragments too weakly. A star marks what is adsorbed. Each fragment is alone in its cell on a clean face, where a film that grows is crowded and rough. Energies are electronic, with no zero-point energy unless they say so. The slab is Nb27Si60, with its lowest 45 atoms held, in a cell of 1.53 nm² by 27.5 Å, with a dipole correction. Its k-mesh is 2×2 shifted for structures and 3×3 shifted for energies, which are extrapolated from a Gaussian smearing of 0.2 eV. Each energy had a search for lower electronic states. rev-vdW-DF2's also tested for a magnet, and the other methods have spin only where it found one. Free molecules and solids were relaxed in rev-vdW-DF2 too, in cells and meshes of their own, and each method has one cutoff for them and the slab. Atoms count as bonded within 1.22 times the sum of their covalent radii plus 0.1 Å, and hollows of different stacking aren't told apart. Wavenumbers are with the slab held still, so by the reduced mass the stretch of a bond to one of its atoms is too low, by up to about half where that atom is much the lighter.", "search": "The learned potential PET-MAD relaxed 112 starts, which were made by bringing the free molecule down onto the face, so a form that lies behind a barrier isn't among them. It then tried 96 changes to the lowest. Another learned potential relaxed 144 more starts. DFT relaxed 5 of the proposed structures.", "known_errors": ["Against 9 binding energies of H, O and small molecules on Ru, Rh and Ir, derived from measurements, the mean absolute error was 0.33 eV (29% of the mean size) in rev-vdW-DF2, 0.49 (43%) in r²SCAN+rVV10, 0.33 (29%) in optB88-vdW and 0.29 (25%) in RPBE. In rev-vdW-DF2, all of them were too strong. RPBE's error is mostly that of NH₃ and two alkanes, which it binds too weakly or not at all. In rev-vdW-DF2, 7 differences between them of over 0.2 eV (0.61 on average) were 25% off, and 100% had the right sign. So rev-vdW-DF2 missed our pass mark (0.2 eV and 25%, with differences under 50% off and 85% right in sign). Trends between faces are barely tested. No measured case had a halogen, a precursor or a large ligand, or was on Mo or a compound.", "A random 75 early fragments were searched again, about three times as hard and from another seed. In rev-vdW-DF2 that found a state over 0.1 eV lower (3% of a mean formation energy) in 6 of them, by at most 0.8 eV. The larger ones among them had had about 50 to 65 starts on PET-MAD, where later ones have 112."], "first_starts_that_became_something_else_on_PET-MAD": {"cyclo[CH(SiI2)CHCHCHCH]* + I*": 2}, "adsorption_energy_eV": {"reaction": "cyclo[CH(SiI3)CHCHCHCH](g) → cyclo[CH(SiI3)CHCHCHCH]*", "rev-vdW-DF2": -1.59, "r²SCAN+rVV10": -1.73, "optB88-vdW": -1.52, "RPBE": 0.32, "range": "2.05 eV, 159% of their mean size (0.21 eV without RPBE)", "signs": "differ, but only by RPBE's"}, "formation_energy_eV": {"reaction": "3 HI(g) + SiH4(g) + 5 CH4(g) → cyclo[CH(SiI3)CHCHCHCH]* + 11 H2(g)", "rev-vdW-DF2": 2.23, "r²SCAN+rVV10": 2.77, "optB88-vdW": 2.19, "RPBE": 5.19, "range": "3.00 eV, 97% of their mean size (0.58 eV without RPBE)", "signs": "agree"}, "desorption": {"about": "Whole, by detailed balance with an ideal gas, assuming that every collision sticks with no barrier, on 15 sites a nm². It may react sooner. The adsorbate's atoms vibrate harmonically on a rigid slab, with imaginary modes and those under 50 cm⁻¹ raised to that, which understates the entropy of what is loosely bound.", "°C": [200, 300, 400], "rev-vdW-DF2_zero_point_change_on_adsorbing_eV": 0.01, "free_energy_of_adsorption_at_10_Pa_eV": {"rev-vdW-DF2": [0.02, 0.35, 0.68], "r²SCAN+rVV10": [-0.12, 0.21, 0.54], "optB88-vdW": [0.08, 0.41, 0.74]}, "log10_rate_constant_per_s": {"rev-vdW-DF2": [3.8, 6.6, 8.6], "r²SCAN+rVV10": [2.3, 5.4, 7.5], "optB88-vdW": [4.4, 7.2, 9.0], "range": [2.1, 1.8, 1.5]}, "unbound_at_this_structure_or_too_weakly_bound_for_a_rate_in": ["RPBE"]}, "in_rev-vdW-DF2": {"bonded": "I to 1 Nb; C to 1 Si (×2); C to 1 Nb (×2)", "bonds_to_the_slab_Å": {"I1–Nb(s)": [3.08], "C7–Si(s)": [1.96], "C9–Nb(s)": [2.55], "C11–Nb(s)": [2.64], "C13–Si(s)": [1.95]}, "own_bonds_Å": {"I1–Si2": 2.59, "Si2–I3": 2.45, "Si2–I4": 2.46, "Si2–C5": 1.87, "C5–C7": 1.56, "C7–C9": 1.5, "C9–C11": 1.38, "C5–C13": 1.56, "C11–C13": 1.51}, "bader_charge_e": -1.34, "bader_charges_e": {"I1": -0.33, "Si2": 1.8, "I3": -0.45, "I4": -0.44, "C5": -0.7, "C7": -0.56, "C9": -0.15, "C11": -0.15, "C13": -0.56}, "work_function_eV": {"clean": 4.98, "with_it": 4.38}, "d_band_centre_of_the_bonded_atoms_when_clean_eV": 0.64, "largest_move_of_a_slab_atom_Å": 0.33, "wavenumbers_cm-1": "17 24 27 43 49 68 75 86 108 147 188 218 262 330 344 383 403 506 602 670 705 739 750 846 887 917 951 991 1004 1034 1074 1164 1185 1211 1227 1295 1470 2753 2901 2956 3086 3116", "poses_and_their_eV_above_it_on_the_structures_mesh": [["I to 1 Nb; C to 1 Si (×2); C to 1 Nb (×2)", 0.0], ["C to 1 Si (×2); C to 1 Nb (×2)", 0.01], ["C to 1 Si (×2); C to 1 Nb", 0.14]], "structure_Å": "I1 0.00 0.00 2.37; Si2 2.37 0.41 3.33; I3 2.28 1.48 5.54; I4 3.59 -1.74 3.34; C5 3.03 1.48 1.95; H6 2.83 0.74 1.14; C7 2.12 2.73 1.76; H8 1.34 2.85 2.54; C9 3.08 3.87 1.73; H10 2.75 4.90 1.86; C11 4.39 3.46 1.76; H12 5.25 4.11 1.90; C13 4.51 1.95 1.83; H14 5.20 1.59 2.61; Nb(s) 0.41 0.14 -0.67; Si(s) 1.26 2.54 0.01; Nb(s) 3.66 3.81 -0.75; Si(s) 5.07 1.63 0.00"}, "run_times": ["a search for a fragment's poses with the learned potential PET-MAD (101 atoms): 1,982 s on 16 vCPUs (Intel Xeon).", "relaxations with a learned potential, and not DFT (101 atoms): 35 s on one shared H100.", "rev-vdW-DF2 relaxation of a slab, 6 runs (87 to 101 atoms): 33 to 585 s each on 16 vCPUs (AMD EPYC, Intel Xeon).", "rev-vdW-DF2 single point on a slab, with a search for lower electronic states, 4 runs (87 to 101 atoms): 26 to 717 s each on 16 vCPUs (AMD EPYC, Intel Xeon).", "r²SCAN+rVV10 single point on a slab, with a search for lower electronic states, 2 runs (87 to 101 atoms): 167 to 189 s each on 16 vCPUs (AMD EPYC).", "optB88-vdW single point on a slab, with a search for lower electronic states, 2 runs (87 to 101 atoms): 63 to 65 s each on 16 vCPUs (AMD EPYC).", "RPBE single point on a slab, with a search for lower electronic states, 2 runs (87 to 101 atoms): 49 to 52 s each on 16 vCPUs (AMD EPYC).", "rev-vdW-DF2 force constants of an adsorbate by finite differences in the DFT code, 3 runs (101 atoms): 438 to 1,372 s each on 16 vCPUs (AMD EPYC, Intel Xeon)."]}